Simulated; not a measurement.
{"formula": "CaAgP3O9", "space_group": "P-1", "property": "spin–orbit splittings at the band edges", "method": {"name": "r²SCAN with spin–orbit coupling", "program": "dft", "known_error": "In our tests on 11 semiconductors with no atom heavier than tellurium, r²SCAN's split-off energies were typically 5% under the measured ones (in Carrier and Wei, arXiv:cond-mat/0403409), while its gaps are usually too narrow, and its spin splittings have had only one test against measurement (Sakano et al., arXiv:1205.3005)."}, "notes": ["The bands, and so the gap, were made self-consistent with spin–orbit coupling, with no atom moved.", "The crystal has an inversion, which with time reversal keeps every level twofold, so no band's spins are split.", "Coordinates of k are in the reciprocal axes of the conventional cell.", "The remaining notes are on the crystal's structure and ground state.", "r²SCAN puts Cu's and Ag's filled d levels too high, so such a compound's gap is typically 0.8 to 1.5 eV too narrow, and can close."], "values": {"r²SCAN_gap_without_the_coupling_eV": 3.67, "r²SCAN_gap_with_the_coupling_eV": 3.61, "valence_top_at": "zone-boundary point k = (0, 0.5, 0.5)", "conduction_bottom_at": "Γ", "valence_spin_splitting_meV": 0, "valence_spin_splitting_coefficient_α_eV_Å": 0, "conduction_spin_splitting_meV": 0, "conduction_spin_splitting_coefficient_α_eV_Å": 0}, "structure": {"cell": {"a": 6.735, "b": 6.982, "c": 7.732, "alpha": 83.08, "beta": 82.16, "gamma": 83.71}, "sites": [["Ag", "2i", 0.0173, 0.1045, 0.1628], ["Ca", "2i", 0.4929, 0.7713, 0.8655], ["P", "2i", 0.1218, 0.609, 0.2227], ["P", "2i", 0.3223, 0.8277, 0.4448], ["P", "2i", 0.3274, 0.2972, 0.7802], ["O", "2i", 0.1155, 0.3632, 0.7173], ["O", "2i", 0.1776, 0.7566, 0.0712], ["O", "2i", 0.182, 0.4005, 0.2074], ["O", "2i", 0.1953, 0.6648, 0.3975], ["O", "2i", 0.2834, 0.8336, 0.6383], ["O", "2i", 0.2944, 0.009, 0.3242], ["O", "2i", 0.3273, 0.1113, 0.9011], ["O", "2i", 0.4125, 0.4539, 0.8528], ["O", "2i", 0.4483, 0.2641, 0.5917]], "relaxed_in": "r²SCAN", "starting_structure": "a guess, made by putting other elements into another crystal's structure, and relaxing or resizing it with learned potentials"}, "ground_state": {"method": "r²SCAN", "program": "dft", "energy_above_hull_meV_per_atom": 0, "magnetic_order": "none"}, "notes_on_the_results": {"notes": ["Without the coupling, neither edge is a threefold level that lies clear of the other bands, so no split-off energy is given."]}, "run_times": {"this_property": ["r²SCAN+SOC single point with band energies (28 atoms, 36 k-points, with a search for the band edges over many further k-points): 35 s on 16 vCPUs (AMD EPYC)."]}}